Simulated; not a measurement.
{"material": "amorphous Si₃₆As₂₄Te₄₀", "nominal_atomic_percent": {"As": 24.0, "Si": 36.0, "Te": 40.0}, "how_its_cells_were_made": "A learned potential (a NEP) cooled 6 melts of about 100 atoms (starting temperature 1200 K) at 0.7 K/ps, under 0.3 GPa, and another, PET-MAD, annealed them. VASP, in r²SCAN+rVV10 without spin, then relaxed each glass's atoms and volume at 0 K. The melts were cooled under a load, which was chosen to bring six trial glasses near their measured densities. So fast a quench leaves more disorder than a real glass has, and the composition may really crystallise or unmix.", "cells": 6, "density": {"method": "The volume that VASP's r²SCAN+rVV10 gave after the learned potential's quench.", "known_error": "It was about 4% under the measured density in 32 chalcogenide glasses and films.", "g_per_cm3": 4.28}, "thermal_conductivity": {"method": "Calculated by the harmonic theory of Allen and Feldman, in r²SCAN+rVV10 without spin, by our plane-wave PAW DFT code. That relaxed each cell's atoms again at its volume, to 0.003 eV/Å, and found its force constants by perturbation theory, at 300 eV and Γ. They were interpolated to 4×4×4 wavevectors, with the long-ranged forces of the Born charges. Those forces are left out in cell 1, where the filled and empty levels at that k-point, which may be a defect's, lie within 0.5 eV, and the levels there are smeared by 0.05 eV. A mode's diffusivity sums its couplings to the others by the heat flux, and we gave that sum's delta function a Gaussian's standard deviation of 0.45 to 0.48 meV, which is four spacings of the lower half of the modes. The modes have Bose–Einstein statistics, and the structure is frozen at every temperature. Anharmonicity, the long free paths of sound waves, any electrons' heat and a film's interfaces are left out.", "known_error": "It usually reads low, and it failed its check on changes. For about 35 chalcogenide glasses and films at room temperature, it gave a median of about 0.75 of the measured value, and 0.6 to 1.15 for eight in ten. Most bulk selenides read about 0.7, as did Ge₂Sb₂Te₅, the best-measured film, while one laboratory's films and two Te-rich glasses mostly read high. It followed the changes among bulk Ge–Ga–Se glasses, but among like tellurides it did worse than assuming none. Other temperatures are unchecked, and many such glasses soften or crystallise below 600 K.", "numerical_tests": "In tests on about ten chalcogenide cells, another k-point moved the value at 300 K by up to 4%, and the recommended 500 eV by about 1% at most. Leaving out the Born charges' forces lowered it by 2 to 6%. VASP's force constants, with our own sum, gave 7% more in one cell. Twice the atoms moved GeSe₂'s by −1 ± 3%.", "at_300_k_w_per_m_k": 0.137, "its_standard_error_over_the_cells": 0.003, "by_cell_at_300_k_w_per_m_k": {"1": 0.137, "2": 0.137, "3": 0.147, "4": 0.133, "5": 0.141, "6": 0.126}, "thermal_diffusivity_at_300_k_mm2_per_s": 0.112, "by_temperature_w_per_m_k": {"100 K": 0.121, "150 K": 0.129, "200 K": 0.133, "250 K": 0.136, "300 K": 0.137, "400 K": 0.139, "500 K": 0.139, "600 K": 0.14}}, "minimum_thermal_conductivity": {"method": "Cahill and Pohl's formula, for comparison, with the speeds of sound from Voigt's averages of VASP's r²SCAN+rVV10 elastic constants. For those a learned potential proposed how the ions follow a strain.", "known_error": "It reads high. For about 35 chalcogenides, the value at 300 K was a median 1.3 times the measured one, and 1.1 to 2.1 for eight in ten. Such cells' Young's moduli average about 14% under the measured ones, so the speeds are probably a little low.", "longitudinal_and_transverse_speeds_km_per_s": [2.8, 1.56], "at_300_k_w_per_m_k": 0.33, "at_high_temperature_w_per_m_k": 0.34}, "thermodynamics": {"method": "Our harmonic sums over the same r²SCAN+rVV10 modes of our DFT code, at constant volume.", "known_error": "They weren't checked against measurements. They leave out anharmonicity, expansion, the glass transition and the configurational entropy.", "heat_capacity_j_per_g_k": {"100 K": 0.189, "150 K": 0.233, "200 K": 0.26, "250 K": 0.276, "300 K": 0.287, "400 K": 0.298, "500 K": 0.304, "600 K": 0.307}, "vibrational_entropy_at_300_k_j_per_k_and_mole_of_atoms": 36.5, "zero_point_energy_mev_per_atom": 35.2}, "vibrations": {"method": "Our sums over the same harmonic r²SCAN+rVV10 modes and Allen–Feldman diffusivities of our DFT code, with the cells pooled. A participation ratio is 1 where all atoms share a mode's energy equally.", "known_error": "They weren't checked against measurements. In four cells of various glasses, VASP's wavenumbers agreed within about 5 cm⁻¹ (root mean square). So small a cell describes the lowest band poorly, and overstates a localised mode's participation ratio.", "columns": ["per cent of the modes", "their mean diffusivity in mm²/s", "per cent of the conductivity at 300 K", "their mean participation ratio at Γ", "per cent of the infrared intensity at Γ, by the Born charges of cells 2, 3, 4, 5 and 6"], "by_wavenumber_per_cm": {"0 to 50": [13.3, 0.32, 42.0, 0.26, 2.2], "50 to 100": [24.0, 0.165, 38.7, 0.33, 4.7], "100 to 150": [14.6, 0.07, 9.9, 0.26, 4.3], "150 to 200": [9.4, 0.022, 2.0, 0.11, 5.5], "200 to 250": [6.1, 0.011, 0.6, 0.07, 6.5], "250 to 300": [3.4, 0.012, 0.3, 0.07, 10.5], "300 to 350": [9.5, 0.036, 2.7, 0.1, 33.0], "350 to 400": [12.2, 0.037, 3.5, 0.12, 26.7], "400 to 450": [4.3, 0.011, 0.3, 0.05, 4.7], "450 to 500": [2.8, 0.005, 0.1, 0.04, 1.8], "500 to 550": [0.2, 0.0, 0.0, 0.03, 0.1]}}, "dielectric_response": {"method": "Perturbation theory in r²SCAN+rVV10 by our DFT code, on one shifted k-point, with the ions' part from the harmonic modes at Γ. One soft mode can dominate that part in a cell, so these are medians over cells 2, 3, 4, 5 and 6.", "known_error": "These weren't checked against measurements, and defect levels in a quenched cell's gap can inflate them. In 99 chalcogenide cells the electronic constant was a median 6% above that of a method in VASP, and the static one 9%. In cells 2, 3, 4, 5 and 6, the program warned that the k-points may be too few for this response.", "electronic_dielectric_constant": 11.3, "static_dielectric_constant": 16.1, "mean_born_charges_e": {"As": -0.39, "Si": 1.39, "Te": -1.0}}, "run_times": ["r²SCAN+rVV10 relaxation, perturbation theory and Allen–Feldman sums in our DFT code (100 atoms): 755 s on 16 vCPUs (AMD EPYC).", "r²SCAN+rVV10 relaxation, perturbation theory with a field and Allen–Feldman sums in our DFT code, 5 runs (100 atoms): 740 to 822 s each on 16 vCPUs (AMD EPYC)."]}